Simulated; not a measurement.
{"material": "amorphous SiO₂/largely crystalline HfO₂ with an oxide layer of 75% Y and 25% La", "family": "dipole layers between amorphous silica and largely crystalline hafnia", "design": {"dopant": "Y", "codopant": "La", "share": 25}, "added_cations_1e14_per_cm2": {"La": 1.81, "Y": 5.44}, "method": "Learned potentials made this structure. NEP89 quenched the two films, and PET-MAD relaxed them, and then, with every mass set to 25 u, melted the middle of the stack at 5000 K, held it at 3200 K for 4.5 ps, cooled it to 1400 K in 9 ps and then to 100 K, and relaxed it. r²SCAN at 500 eV (PAW, Γ point, dipole correction) then relaxed it for up to 12 steps, towards 0.12 eV/Å. Atoms tagged 0 stayed where the potentials put them, and those tagged 2 moved as one body. The undoped stacks' and crystalline oxides' values were calculated beforehand in the DFT code, with the same PAW files. A threshold shift is the vacuum step of a blank, which is the same stack with a layer of HfO₂, less this stack's.", "check_against_measurements": "This method missed its check: for six elements, differences between mean shifts were 0.32 V off, where 0.25 was allowed and predicting no change gives 0.44. That supports a large change's direction, and not its size. The other quantities are unchecked. Measured with Y alone, in other stacks: −0.14 V for 0.1 nm of its oxide, and −0.22 V for 0.7 nm (Zheng et al., IEEE Transactions on Electron Devices, 2022).", "limits": "There is no silicon channel, gate metal or fixed charge, and the layer was put at the interface by hand. The potentials have no explicit long-range electrostatics. PET-MAD's energies favour large dipoles more than r²SCAN's do, so it probably exaggerates differences between layers. The slab's free faces can set its gap. The melt's height is fixed by an assumed volume for each oxide, which the added thickness mostly repeats.", "note": "This is one small glass. Its step scatters from glass to glass by 0.6 to 1.2 V, depending on the layer, so only the mean of many is a prediction. A state's shares are as the DFT code divides it among the atoms, and another division would give other shares.", "zero_of_the_shifts": "The blank only adds HfO₂ to HfO₂, which should shift nothing, yet its vacuum step lies 0.26 ± 0.05 V from that of the stack with no layer, for an unknown cause. So the zero of these shifts is unsure by about that much, and those from the blank were mostly more negative than the measured ones.", "threshold_shift_of_all_cells_V": {"mean": -0.357, "standard_error": 0.072, "cells": 128, "mean_from_the_stack_with_no_layer": -0.092}, "r2SCAN": {"vacuum_step_hafnia_less_silica_eV": -1.725, "slab_gap_eV": 4.042, "highest_filled_state_shares": {"Si": 0.01, "O": 0.94, "Hf": 0.02, "Y": 0.02, "La": 0.01}, "lowest_empty_state_shares": {"Si": 0.0, "O": 0.39, "Hf": 0.61, "Y": 0.0, "La": 0.0}, "threshold_shift_V": 0.181, "largest_force_left_eV_per_angstrom": 0.073, "dopants": {"La": {"effective_coordination_number": 5.0, "oxygen_bond_angstrom": 2.404, "share_of_its_oxygens_on_Si": 0.6, "share_of_its_oxygens_on_Hf": 0.3}, "Y": {"effective_coordination_number": 5.52, "oxygen_bond_angstrom": 2.295, "share_of_its_oxygens_on_Si": 0.19, "share_of_its_oxygens_on_Hf": 0.73}}, "Si_O_Si_bridges": 45, "oxygens_on_one_Si": 6, "O_O_bonds": 0}, "structure_from_the_learned_potentials": {"cell_angstrom": [10.5, 10.5, 29.0], "elements": "Si O Si Si Si O O O O Si O O Si O O O O O Si O O Si O O Si Si O Si O Si O O O O Si O O Si O Si O O O Si Si O Si Si Si O Si O O O Si O O O O O O O O Si O O O O O Si O O Hf O Hf O O O O O O Hf O O O Hf Hf O Hf O O Hf Hf Hf O O Hf O Hf O O Hf Hf Hf O Hf O O O Hf O O Hf Hf Hf O O O O O O Hf O O Hf O O O O O O O O O O Hf O O Hf Hf O O O O Y O O Y La Y O O Y O O O O Y O O O La O Y", "tags": "00001001110001000001110011011001110110111000011011000011100110111100100022121212221221212222211121112112212222112212212112211122222111111211111111111111111111111111", "positions_angstrom": [[8.664, 9.329, 6.088], [10.185, 8.838, 6.027], [7.684, 6.596, 5.941], [7.259, 2.282, 8.367], [8.862, 8.393, 10.94], [2.057, 10.131, 6.009], [5.978, 1.662, 7.574], [2.611, 5.847, 11.268], [4.457, 7.662, 11.831], [2.828, 2.384, 8.932], [9.453, 3.037, 5.095], [3.985, 9.291, 7.485], [4.941, 5.082, 6.115], [10.161, 0.169, 9.227], [10.035, 4.465, 7.344], [1.264, 8.725, 8.073], [8.048, 9.364, 7.608], [1.68, 3.224, 8.141], [7.469, 8.053, 8.408], [3.714, 10.349, 12.082], [3.536, 7.386, 9.374], [2.448, 0.571, 11.409], [6.226, 5.941, 5.598], [8.746, 0.332, 5.478], [5.251, 4.429, 9.075], [3.935, 6.572, 10.737], [8.416, 2.32, 7.252], [9.129, 0.819, 10.363], [4.135, 3.274, 9.162], [5.539, 1.998, 6.028], [4.389, 0.881, 5.757], [0.203, 6.058, 12.302], [10.292, 8.192, 10.186], [7.824, 1.389, 9.588], [3.386, 0.126, 6.799], [2.536, 1.825, 10.412], [0.585, 4.949, 9.832], [2.026, 5.938, 5.962], [8.708, 9.971, 11.283], [4.89, 9.266, 11.686], [6.72, 3.708, 8.986], [6.88, 1.986, 5.105], [7.811, 8.13, 5.34], [4.512, 8.522, 8.786], [0.859, 4.606, 8.258], [9.729, 1.704, 11.522], [1.72, 2.802, 13.386], [1.22, 8.806, 6.452], [1.16, 5.15, 11.359], [5.067, 5.451, 10.33], [9.922, 4.499, 5.715], [8.8, 5.603, 5.319], [1.813, 5.718, 7.563], [5.887, 7.891, 8.267], [9.729, 6.925, 13.264], [1.316, 3.759, 12.138], [6.07, 9.597, 12.712], [4.932, 5.23, 7.718], [3.539, 5.602, 5.496], [1.685, 9.864, 10.609], [1.708, 1.232, 12.722], [0.9, 5.006, 5.198], [4.968, 9.487, 10.044], [0.647, 9.376, 9.447], [7.713, 7.932, 9.956], [8.624, 7.568, 12.274], [4.967, 3.49, 5.804], [1.839, 7.519, 5.709], [8.992, 5.998, 14.389], [8.409, 1.913, 5.681], [7.998, 6.759, 7.556], [3.024, 1.074, 8.042], [6.186, 5.223, 22.38], [7.297, 3.473, 22.089], [4.677, 10.408, 19.749], [10.018, 10.471, 21.892], [0.751, 10.5, 18.32], [7.628, 1.724, 23.903], [3.104, 3.159, 14.062], [4.819, 1.72, 23.855], [10.018, 3.466, 21.887], [3.521, 10.47, 23.478], [5.659, 7.373, 18.048], [2.049, 10.47, 22.086], [7.299, 10.475, 22.09], [3.075, 10.326, 16.053], [0.934, 1.72, 22.368], [8.645, 0.236, 17.989], [0.936, 8.72, 22.371], [2.377, 8.721, 23.901], [2.376, 1.723, 23.894], [8.773, 3.47, 23.476], [0.935, 5.219, 22.37], [9.714, 3.517, 19.738], [0.466, 3.144, 18.133], [5.998, 1.687, 20.245], [6.186, 8.724, 22.378], [8.514, 5.14, 19.829], [4.635, 7.142, 19.802], [0.595, 5.196, 20.055], [4.77, 10.473, 21.895], [9.619, 6.889, 19.714], [7.238, 1.693, 18.524], [8.773, 10.473, 23.478], [7.63, 5.222, 23.905], [2.054, 1.766, 18.739], [10.071, 1.721, 23.848], [4.82, 5.222, 23.854], [2.048, 6.97, 22.087], [6.183, 1.724, 22.379], [1.173, 10.479, 15.261], [4.696, 1.037, 15.534], [3.522, 6.97, 23.479], [3.519, 3.47, 23.478], [1.961, 8.632, 18.648], [10.016, 6.969, 21.888], [4.819, 8.72, 23.851], [5.522, 5.22, 20.012], [2.376, 5.22, 23.9], [4.502, 8.873, 15.422], [5.538, 5.116, 16.261], [8.775, 6.971, 23.479], [7.629, 8.727, 23.905], [10.343, 8.15, 14.125], [4.601, 3.317, 19.797], [2.92, 3.725, 18.794], [4.768, 6.971, 21.895], [10.071, 5.219, 23.844], [4.768, 3.471, 21.896], [2.048, 3.472, 22.083], [10.071, 8.716, 23.847], [8.636, 8.754, 19.695], [3.421, 8.773, 20.078], [5.959, 8.734, 20.238], [0.659, 1.717, 20.282], [7.283, 8.787, 18.093], [2.34, 1.827, 16.741], [7.298, 6.974, 22.095], [9.799, 10.474, 19.77], [1.473, 5.152, 17.913], [3.275, 10.402, 18.171], [0.61, 8.739, 20.265], [3.503, 1.591, 20.113], [10.376, 5.244, 16.585], [6.177, 10.038, 14.844], [8.79, 1.27, 15.073], [8.332, 6.921, 17.953], [4.02, 3.271, 15.995], [9.138, 3.874, 15.272], [9.732, 7.349, 16.176], [8.258, 3.3, 17.724], [3.03, 6.666, 18.64], [10.472, 1.187, 16.513], [5.622, 3.039, 18.105], [2.318, 8.435, 16.701], [0.437, 2.722, 14.422], [0.466, 7.154, 18.191], [4.101, 6.887, 16.4], [6.049, 10.485, 18.203], [8.626, 1.784, 20.001], [7.699, 8.821, 16.157], [10.042, 0.273, 13.414], [2.705, 5.135, 16.388], [6.848, 5.157, 18.02]]}, "structure_after_r2SCAN": {"cell_angstrom": [10.5, 10.5, 29.0], "elements": "Si O Si Si Si O O O O Si O O Si O O O O O Si O O Si O O Si Si O Si O Si O O O O Si O O Si O Si O O O Si Si O Si Si Si O Si O O O Si O O O O O O O O Si O O O O O Si O O Hf O Hf O O O O O O Hf O O O Hf Hf O Hf O O Hf Hf Hf O O Hf O Hf O O Hf Hf Hf O Hf O O O Hf O O Hf Hf Hf O O O O O O Hf O O Hf O O O O O O O O O O Hf O O Hf Hf O O O O Y O O Y La Y O O Y O O O O Y O O O La O Y", "tags": "00001001110001000001110011011001110110111000011011000011100110111100100022121212221221212222211121112112212222112212212112211122222111111211111111111111111111111111", "positions_angstrom": [[8.664, 9.329, 6.088], [10.185, 8.838, 6.027], [7.684, 6.596, 5.941], [7.259, 2.282, 8.367], [8.848, 8.334, 10.905], [2.057, 10.131, 6.009], [5.978, 1.662, 7.574], [2.662, 5.738, 11.253], [4.445, 7.628, 11.793], [2.835, 2.385, 8.927], [9.453, 3.037, 5.095], [3.985, 9.291, 7.485], [4.941, 5.082, 6.115], [10.156, 0.149, 9.224], [10.035, 4.465, 7.344], [1.264, 8.725, 8.073], [8.048, 9.364, 7.608], [1.68, 3.224, 8.141], [7.469, 8.053, 8.408], [3.721, 10.298, 12.077], [3.537, 7.372, 9.36], [2.472, 0.518, 11.368], [6.226, 5.941, 5.598], [8.746, 0.332, 5.478], [5.264, 4.42, 9.063], [3.941, 6.532, 10.704], [8.416, 2.32, 7.252], [9.099, 0.774, 10.347], [4.149, 3.266, 9.163], [5.539, 1.998, 6.028], [4.389, 0.881, 5.757], [0.245, 6.032, 12.226], [10.281, 8.167, 10.162], [7.804, 1.377, 9.584], [3.386, 0.126, 6.799], [2.561, 1.793, 10.402], [0.588, 4.927, 9.825], [2.026, 5.938, 5.962], [8.65, 9.907, 11.214], [4.893, 9.222, 11.667], [6.738, 3.714, 8.971], [6.88, 1.986, 5.105], [7.811, 8.13, 5.34], [4.512, 8.522, 8.786], [0.859, 4.606, 8.258], [9.699, 1.623, 11.528], [1.682, 2.678, 13.327], [1.22, 8.806, 6.452], [1.19, 5.081, 11.337], [5.104, 5.445, 10.315], [9.922, 4.499, 5.715], [8.8, 5.603, 5.319], [1.813, 5.718, 7.563], [5.887, 7.891, 8.267], [9.717, 6.789, 13.198], [1.257, 3.69, 12.128], [6.1, 9.514, 12.662], [4.932, 5.23, 7.718], [3.539, 5.602, 5.496], [1.701, 9.812, 10.584], [1.673, 1.133, 12.652], [0.9, 5.006, 5.198], [4.962, 9.484, 10.037], [0.638, 9.356, 9.436], [7.697, 7.845, 9.947], [8.631, 7.512, 12.244], [4.967, 3.49, 5.804], [1.839, 7.519, 5.709], [8.957, 5.801, 14.244], [8.409, 1.913, 5.681], [7.998, 6.759, 7.556], [3.024, 1.074, 8.042], [6.124, 4.907, 22.188], [7.236, 3.157, 21.898], [4.65, 10.111, 19.561], [9.957, 10.155, 21.7], [0.736, 10.199, 18.138], [7.566, 1.408, 23.712], [3.1, 3.009, 13.939], [4.757, 1.404, 23.664], [9.956, 3.15, 21.696], [3.46, 10.154, 23.287], [5.627, 7.052, 17.872], [1.988, 10.154, 21.895], [7.237, 10.159, 21.898], [3.085, 10.078, 15.89], [0.872, 1.404, 22.177], [8.631, -0.058, 17.83], [0.874, 8.404, 22.18], [2.315, 8.405, 23.709], [2.315, 1.407, 23.703], [8.712, 3.154, 23.285], [0.874, 4.903, 22.178], [9.679, 3.21, 19.545], [0.451, 2.836, 17.957], [5.964, 1.376, 20.051], [6.125, 8.408, 22.186], [8.481, 4.822, 19.653], [4.587, 6.83, 19.614], [0.556, 4.892, 19.873], [4.708, 10.157, 21.704], [9.592, 6.571, 19.537], [7.22, 1.389, 18.34], [8.711, 10.157, 23.287], [7.568, 4.906, 23.714], [2.041, 1.472, 18.577], [10.009, 1.405, 23.656], [4.758, 4.906, 23.662], [1.986, 6.654, 21.896], [6.121, 1.408, 22.187], [1.17, 10.258, 15.117], [4.711, 0.815, 15.418], [3.46, 6.654, 23.288], [3.458, 3.154, 23.287], [1.938, 8.341, 18.466], [9.955, 6.653, 21.696], [4.758, 8.404, 23.659], [5.489, 4.914, 19.841], [2.315, 4.904, 23.708], [4.548, 8.648, 15.305], [5.52, 4.832, 16.095], [8.714, 6.655, 23.288], [7.568, 8.411, 23.713], [10.33, 7.964, 14.114], [4.576, 3.017, 19.611], [2.905, 3.436, 18.617], [4.707, 6.655, 21.703], [10.01, 4.903, 23.653], [4.707, 3.155, 21.704], [1.987, 3.156, 21.891], [10.01, 8.4, 23.656], [8.61, 8.447, 19.532], [3.396, 8.475, 19.887], [5.922, 8.422, 20.043], [0.62, 1.404, 20.094], [7.247, 8.465, 17.96], [2.353, 1.548, 16.586], [7.236, 6.658, 21.903], [9.773, 10.169, 19.58], [1.45, 4.859, 17.723], [3.262, 10.124, 18.008], [0.579, 8.428, 20.077], [3.478, 1.297, 19.945], [10.328, 4.95, 16.432], [6.233, 9.848, 14.792], [8.76, 0.984, 14.947], [8.293, 6.606, 17.819], [4.03, 3.014, 15.857], [9.061, 3.633, 15.085], [9.68, 7.078, 16.066], [8.246, 2.99, 17.536], [2.983, 6.362, 18.478], [10.465, 0.966, 16.379], [5.612, 2.754, 17.93], [2.34, 8.169, 16.526], [0.434, 2.53, 14.392], [0.444, 6.867, 18.009], [4.094, 6.626, 16.195], [6.031, 10.177, 18.014], [8.584, 1.488, 19.828], [7.707, 8.516, 16.043], [10.064, 0.048, 13.315], [2.686, 4.882, 16.227], [6.809, 4.856, 17.852]]}, "run_times": ["melt and quench of 2 cells with the learned potential PET-MAD, 64 runs (164 atoms): 2,254 to 5,238 s each on 4 vCPUs (AMD EPYC, Intel Xeon).", "r²SCAN relaxation, 128 runs (164 atoms): 128 to 759 s each on 16 vCPUs (AMD EPYC, Intel Xeon).", "HSE06 single point, 4 runs (164 atoms): 476 to 512 s each on 16 vCPUs (AMD EPYC)."]}